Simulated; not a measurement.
{"formula": "Ni2Ru", "space_group": "C2/m", "property": "electric field gradients and quadrupole couplings", "method": {"name": "r²SCAN", "program": "our DFT code", "known_error": "In our tests on 74 crystals, none a known magnet or with a U, 83 quadrupole couplings lay typically 10% from the measured ones, but small ones can be far off, and in four salts with nearly degenerate d orbitals Fe's Mössbauer splittings were mostly 1.6 to 3 times too large."}, "notes": ["The gradients are for atoms at rest. Vzz is the tensor's principal value of largest size. A coupling is the size of eQVzz/h, for the isotope's tabulated quadrupole moment Q (Stone, IAEA, INDC(NDS)-0833, 2021). A site's number counts its element's sites in the structure's order.", "The gradients are those of the magnetic state, whose order, uneven filling of the orbitals or slight distortion can give a site a gradient or an asymmetry that the structure's symmetry forbids. Where it makes a site's atoms differ, the largest is given. An NQR line leaves out the hyperfine field of that order, which would split it.", "The remaining notes are on the crystal's structure and ground state.", "r²SCAN can give a metal moments that are too large, or that the real one lacks, and can choose the wrong order."], "caution": "Some of these results are doubtful; see the notes after them.", "structure": {"cell": {"a": 8.08, "b": 3.583, "c": 5.081, "beta": 108.68}, "sites": [["Ni", "4i", 0.0011, 0, 0.2599], ["Ni", "4i", 0.3321, 0, 0.4244], ["Ru", "4i", 0.3344, 0, 0.9239]], "relaxed_in": "r²SCAN", "starting_structure": "a calculated one from the Alexandria database"}, "values": {"sites": {"Ni1": {"Vzz_1e21_V_per_m2": 1.52, "asymmetry": 0.28, "Vzz_axis": "along c (towards a neighbouring Ni)", "isotope": "61Ni", "quadrupole_coupling_size_MHz": 5.94, "highest_NQR_line_MHz": 3.01}, "Ni2": {"Vzz_1e21_V_per_m2": -1.73, "asymmetry": 0.14, "Vzz_axis": "at 47° to its shortest bond (to Ni)", "isotope": "61Ni", "quadrupole_coupling_size_MHz": 6.76, "highest_NQR_line_MHz": 3.39}, "Ru": {"Vzz_1e21_V_per_m2": -1.37, "asymmetry": 0.92, "isotope": "101Ru", "quadrupole_coupling_size_MHz": 15.3, "highest_NQR_line_MHz": 4.1}}}, "ground_state": {"method": "r²SCAN", "program": "our DFT code", "energy_above_hull_meV_per_atom": 107, "magnetic_order": "ferromagnetic"}, "notes_on_the_results": {"notes": ["By Löwdin's projections, Ni1's d orbitals hold 8.78 electrons, and dxy + dx²−y² − (dxz + dyz)/2 − dz² is +0.02, with z along the axis of Vzz; Ni2's d orbitals hold 8.77 electrons, and dxy + dx²−y² − (dxz + dyz)/2 − dz² is −0.06, with z along the axis of Vzz. These counts move charge from anions to cations, so they compare only between sites with like neighbours, and to about 0.03 electron. A positive imbalance makes Vzz more positive, but uneven p orbitals, which aren't counted, often outweigh it.", "The gradient at Ni1 and Ni2 is less sure than the known error says. In our repeats of gradients over 0.3 × 10²¹ V/m² that passed our other checks, our DFT code's and VASP's sizes differed by over a quarter at 17 of 48 sites of Ni and 12 of 44 of Ir, against 4% of all others.", "At Ru, a coarser mesh of k-points may change the gradient by up to a quarter, or by 0.04 × 10²¹ V/m² where it is small.", "Where the asymmetry is near 1, Vzz's sign and axis say little."]}, "run_times": {"this_property": ["Our DFT code, r²SCAN single point with electric field gradients, 2 runs (6 atoms, spin-polarised): 37 s (2,800 k-points) and 65 s (5,808 k-points) on 16 vCPUs (AMD EPYC).", "Our DFT code, r²SCAN single point (6 atoms, 1,200 k-points, spin-polarised): 34 s on 16 vCPUs (Intel Xeon).", "Together these used 36 vCPU-minutes."]}}